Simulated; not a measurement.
{"material": "amorphous SiO₂/largely crystalline HfO₂ with an oxide layer of 75% Li and 25% Th", "family": "dipole layers between amorphous silica and largely crystalline hafnia", "design": {"dopant": "Th", "codopant": "Li", "share": 75}, "added_cations_1e14_per_cm2": {"Li": 5.44, "Th": 1.81}, "method": "Learned potentials made this structure. NEP89 quenched the two films, and PET-MAD relaxed them, and then, with every mass set to 25 u, melted the middle of the stack at 5000 K, held it at 3200 K for 4.5 ps, cooled it to 1400 K in 9 ps and then to 100 K, and relaxed it. r²SCAN at 500 eV (PAW, Γ point, dipole correction) then relaxed it for up to 12 steps, towards 0.12 eV/Å. Atoms tagged 0 stayed where the potentials put them, and those tagged 2 moved as one body. The undoped stacks' and crystalline oxides' values were calculated beforehand in the DFT code, with the same PAW files. A threshold shift is the vacuum step of a blank, which is the same stack with a layer of HfO₂, less this stack's.", "check_against_measurements": "This method missed its check: for six elements, differences between mean shifts were 0.32 V off, where 0.25 was allowed and predicting no change gives 0.44. That supports a large change's direction, and not its size. The other quantities are unchecked. No measured shift was compared for Li. No measured shift was compared for Th.", "limits": "There is no silicon channel, gate metal or fixed charge, and the layer was put at the interface by hand. The potentials have no explicit long-range electrostatics. PET-MAD's energies favour large dipoles more than r²SCAN's do, so it probably exaggerates differences between layers. The slab's free faces can set its gap. The melt's height is fixed by an assumed volume for each oxide, which the added thickness mostly repeats.", "note": "This is one small glass. Its step scatters from glass to glass by 0.6 to 1.2 V, depending on the layer, so only the mean of many is a prediction. A state's shares are as the DFT code divides it among the atoms, and another division would give other shares.", "zero_of_the_shifts": "The blank only adds HfO₂ to HfO₂, which should shift nothing, yet its vacuum step lies 0.26 ± 0.05 V from that of the stack with no layer, for an unknown cause. So the zero of these shifts is unsure by about that much, and those from the blank were mostly more negative than the measured ones.", "threshold_shift_of_all_cells_V": {"mean": -0.895, "standard_error": 0.072, "cells": 128, "mean_from_the_stack_with_no_layer": -0.631}, "r2SCAN": {"vacuum_step_hafnia_less_silica_eV": -0.609, "slab_gap_eV": 4.418, "highest_filled_state_shares": {"Si": 0.0, "O": 0.92, "Hf": 0.05, "Li": 0.03, "Th": 0.0}, "lowest_empty_state_shares": {"Si": 0.09, "O": 0.55, "Hf": 0.29, "Li": 0.04, "Th": 0.04}, "threshold_shift_V": -1.308, "largest_force_left_eV_per_angstrom": 0.1, "dopants": {"Li": {"effective_coordination_number": 3.48, "oxygen_bond_angstrom": 1.996, "share_of_its_oxygens_on_Si": 0.53, "share_of_its_oxygens_on_Hf": 0.63}, "Th": {"effective_coordination_number": 4.19, "oxygen_bond_angstrom": 2.259, "share_of_its_oxygens_on_Si": 0.45, "share_of_its_oxygens_on_Hf": 0.45}}, "Si_O_Si_bridges": 43, "oxygens_on_one_Si": 10, "O_O_bonds": 0}, "structure_from_the_learned_potentials": {"cell_angstrom": [10.5, 10.5, 28.0], "elements": "Si Si O O Si O Si O O O O O Si O O O Si O O O O Si O O Si O O O O O Si O O O O O O Si O O Si O O O Si O O O O O O Si O Si O O O Si O Si Si O Si Si Si Si Si O Si O Si O O O O Hf O Hf O O Hf O O Hf Hf Hf O Hf Hf O Hf O O O O O O O O Hf Hf O O O Hf Hf O Hf O O O O O Hf O O Hf Hf O O O Hf O O O O O Hf O O O Hf Hf O O O O Hf Hf Hf O O O O O O Li Li Th O Li O Li Th O Li Li O O", "tags": "111011001010100101001111001110011000111011100111001000000111101000000110222122221111121121111222212122212212221121122211112111211122212211212121111111111111111", "positions_angstrom": [[9.761, 8.664, 11.354], [8.733, 3.657, 12.633], [9.53, 7.722, 10.062], [8.092, 8.083, 7.857], [0.217, 2.847, 9.141], [7.628, 6.328, 13.668], [3.524, 4.917, 7.882], [3.116, 3.634, 6.938], [2.634, 0.782, 10.687], [4.098, 6.416, 5.39], [4.284, 2.875, 11.454], [0.769, 2.7, 5.961], [2.951, 1.972, 11.802], [2.774, 8.664, 6.36], [2.64, 6.227, 7.523], [7.62, 1.502, 9.855], [5.498, 5.743, 6.023], [10.231, 1.672, 10.102], [1.29, 6.825, 5.435], [4.812, 10.078, 5.954], [2.481, 8.476, 10.124], [4.725, 3.481, 10.038], [6.202, 8.461, 12.746], [4.615, 9.688, 10.961], [6.309, 0.128, 6.149], [5.06, 5.32, 7.529], [4.833, 4.285, 14.392], [3.388, 7.489, 12.392], [3.506, 4.382, 9.41], [6.863, 2.955, 7.592], [2.055, 2.389, 6.918], [5.131, 2.159, 9.193], [2.64, 8.94, 14.478], [10.346, 6.828, 7.776], [1.585, 2.335, 8.476], [8.13, 5.674, 8.87], [1.811, 3.146, 11.794], [8.888, 1.21, 10.831], [1.58, 9.042, 16.874], [6.619, 6.899, 5.967], [0.903, 4.454, 11.489], [8.755, 2.063, 12.214], [6.942, 6.732, 11.05], [3.594, 10.123, 8.39], [2.75, 7.057, 6.13], [8.108, 4.423, 11.343], [5.949, 4.524, 10.065], [9.172, 10.146, 11.126], [6.418, 1.572, 5.389], [9.166, 7.465, 5.535], [10.228, 4.366, 12.648], [3.431, 10.082, 6.783], [10.021, 4.987, 6.024], [7.791, 7.989, 6.249], [2.642, 0.963, 6.419], [6.151, 4.342, 5.415], [6.517, 0.387, 7.734], [2.08, 7.568, 11.459], [0.753, 8.447, 11.939], [3.34, 9.926, 10.009], [1.254, 9.1, 15.228], [9.66, 3.036, 7.945], [7.317, 5.318, 10.281], [9.029, 7.041, 8.696], [10.364, 6.546, 6.165], [6.956, 3.012, 5.959], [6.589, 1.735, 8.619], [8.534, 3.008, 5.562], [9.867, 3.431, 6.37], [0.326, 4.23, 9.98], [7.344, 7.406, 12.52], [7.341, 9.453, 5.696], [5.927, 7.361, 22.604], [8.319, 9.11, 20.597], [3.119, 0.36, 22.552], [6.492, 5.177, 14.85], [5.598, 2.111, 20.793], [9.736, 0.357, 21.082], [5.926, 0.361, 22.605], [3.07, 9.111, 20.595], [0.201, 7.292, 17.29], [9.342, 2.164, 16.863], [6.958, 0.156, 18.236], [2.852, 2.152, 18.435], [0.22, 3.876, 17.279], [7.07, 9.11, 22.182], [1.326, 2.164, 16.903], [7.966, 2.138, 18.417], [4.485, 7.36, 21.078], [0.396, 7.696, 15.133], [2.974, 9.132, 18.477], [1.708, 0.33, 18.619], [5.464, 0.288, 14.977], [5.598, 5.61, 20.792], [3.069, 2.112, 20.595], [0.677, 0.357, 22.608], [3.069, 5.614, 20.596], [6.654, 2.221, 16.822], [8.367, 3.861, 22.556], [8.018, 5.537, 18.444], [1.822, 5.608, 22.183], [5.926, 3.862, 22.606], [0.347, 9.109, 20.795], [7.001, 7.508, 18.184], [7.072, 5.61, 22.183], [1.822, 2.108, 22.183], [9.507, 9.108, 17.064], [7.071, 2.109, 22.183], [0.677, 3.858, 22.611], [3.117, 3.86, 22.551], [9.444, 7.294, 18.959], [4.231, 7.31, 18.922], [8.319, 2.111, 20.598], [5.31, 7.193, 17.085], [3.951, 2.009, 16.756], [3.119, 7.361, 22.554], [9.734, 7.358, 21.083], [4.486, 3.861, 21.078], [3.93, 5.711, 16.892], [9.492, 3.858, 18.89], [9.405, 5.59, 16.938], [2.788, 5.557, 18.535], [0.347, 5.608, 20.796], [1.549, 5.964, 11.482], [4.489, 9.077, 17.018], [4.222, 0.414, 18.882], [0.346, 2.109, 20.798], [5.361, 0.622, 16.941], [4.107, 3.851, 18.947], [1.609, 3.872, 18.723], [0.678, 7.358, 22.608], [1.823, 9.107, 22.182], [9.734, 3.858, 21.084], [1.696, 7.368, 18.686], [8.368, 7.361, 22.557], [8.368, 0.359, 22.555], [7.016, 3.86, 18.839], [8.2, 9.122, 18.548], [4.486, 0.362, 21.08], [0.209, 0.448, 17.244], [5.597, 9.111, 20.792], [9.44, 0.436, 18.933], [8.319, 5.612, 20.598], [8.841, 8.047, 12.53], [2.069, 3.846, 14.729], [1.403, 5.598, 16.83], [5.548, 3.748, 17.657], [5.08, 7.844, 11.161], [3.005, 5.617, 14.762], [5.269, 6.89, 15.052], [1.65, 1.925, 14.844], [3.202, 1.303, 13.25], [7.962, 2.302, 15.44], [4.426, 9.665, 13.422], [7.949, 3.734, 14.052], [4.148, 2.492, 14.73], [9.552, 6.998, 14.033], [6.636, 5.412, 16.803], [0.562, 0.068, 15.172]]}, "structure_after_r2SCAN": {"cell_angstrom": [10.5, 10.5, 28.0], "elements": "Si Si O O Si O Si O O O O O Si O O O Si O O O O Si O O Si O O O O O Si O O O O O O Si O O Si O O O Si O O O O O O Si O Si O O O Si O Si Si O Si Si Si Si Si O Si O Si O O O O Hf O Hf O O Hf O O Hf Hf Hf O Hf Hf O Hf O O O O O O O O Hf Hf O O O Hf Hf O Hf O O O O O Hf O O Hf Hf O O O Hf O O O O O Hf O O O Hf Hf O O O O Hf Hf Hf O O O O O O Li Li Th O Li O Li Th O Li Li O O", "tags": "111011001010100101001111001110011000111011100111001000000111101000000110222122221111121121111222212122212212221121122211112111211122212211212121111111111111111", "positions_angstrom": [[9.779, 8.656, 11.34], [8.673, 3.63, 12.584], [9.554, 7.719, 10.044], [8.092, 8.083, 7.857], [0.214, 2.845, 9.142], [7.558, 6.323, 13.571], [3.524, 4.917, 7.882], [3.116, 3.634, 6.938], [2.569, 0.753, 10.637], [4.098, 6.416, 5.39], [4.235, 2.831, 11.424], [0.769, 2.7, 5.961], [2.899, 1.925, 11.761], [2.774, 8.664, 6.36], [2.64, 6.227, 7.523], [7.61, 1.484, 9.851], [5.498, 5.743, 6.023], [10.217, 1.668, 10.09], [1.29, 6.825, 5.435], [4.812, 10.078, 5.954], [2.462, 8.44, 10.06], [4.698, 3.464, 10.029], [6.244, 8.529, 12.601], [4.567, 9.69, 10.943], [6.309, 0.128, 6.149], [5.06, 5.32, 7.529], [4.69, 4.404, 14.137], [3.416, 7.414, 12.281], [3.486, 4.381, 9.405], [6.863, 2.955, 7.592], [2.055, 2.389, 6.918], [5.122, 2.154, 9.173], [2.564, 8.828, 14.3], [10.346, 6.828, 7.776], [1.585, 2.335, 8.476], [8.13, 5.674, 8.87], [1.751, 3.092, 11.724], [8.882, 1.188, 10.824], [1.445, 9.044, 16.636], [6.619, 6.899, 5.967], [0.86, 4.422, 11.488], [8.731, 2.031, 12.205], [6.939, 6.724, 10.986], [3.594, 10.123, 8.39], [2.75, 7.057, 6.13], [8.098, 4.373, 11.266], [5.92, 4.512, 10.052], [9.174, 10.126, 11.107], [6.418, 1.572, 5.389], [9.166, 7.465, 5.535], [10.172, 4.333, 12.63], [3.431, 10.082, 6.783], [10.021, 4.987, 6.024], [7.791, 7.989, 6.249], [2.642, 0.963, 6.419], [6.151, 4.342, 5.415], [6.517, 0.387, 7.734], [2.079, 7.537, 11.401], [0.784, 8.45, 11.898], [3.302, 9.907, 9.991], [1.155, 9.075, 14.991], [9.66, 3.036, 7.945], [7.295, 5.299, 10.248], [9.029, 7.041, 8.696], [10.364, 6.546, 6.165], [6.956, 3.012, 5.959], [6.589, 1.735, 8.619], [8.534, 3.008, 5.562], [9.867, 3.431, 6.37], [0.308, 4.242, 9.964], [7.345, 7.427, 12.438], [7.341, 9.453, 5.696], [5.796, 7.384, 22.345], [8.188, 9.133, 20.338], [2.988, 0.383, 22.293], [6.352, 5.194, 14.686], [5.467, 2.134, 20.534], [9.605, 0.38, 20.823], [5.796, 0.384, 22.345], [2.939, 9.135, 20.336], [0.08, 7.307, 17.058], [9.205, 2.152, 16.595], [6.847, 0.196, 18.018], [2.721, 2.168, 18.163], [0.097, 3.892, 17.001], [6.94, 9.133, 21.923], [1.196, 2.182, 16.619], [7.855, 2.178, 18.176], [4.354, 7.384, 20.818], [0.308, 7.668, 14.902], [2.837, 9.159, 18.226], [1.576, 0.354, 18.347], [5.619, 0.19, 14.854], [5.467, 5.633, 20.533], [2.938, 2.135, 20.336], [0.546, 0.38, 22.349], [2.938, 5.637, 20.336], [6.504, 2.292, 16.632], [8.236, 3.885, 22.297], [7.893, 5.567, 18.194], [1.692, 5.631, 21.923], [5.796, 3.885, 22.347], [0.217, 9.132, 20.535], [6.885, 7.557, 17.93], [6.941, 5.633, 21.924], [1.691, 2.131, 21.923], [9.378, 9.126, 16.791], [6.941, 2.133, 21.924], [0.546, 3.882, 22.351], [2.987, 3.884, 22.292], [9.318, 7.319, 18.703], [4.108, 7.34, 18.675], [8.188, 2.135, 20.339], [5.182, 7.257, 16.867], [3.808, 1.99, 16.481], [2.988, 7.384, 22.294], [9.604, 7.381, 20.824], [4.355, 3.885, 20.819], [3.777, 5.804, 16.625], [9.373, 3.883, 18.611], [9.251, 5.621, 16.651], [2.658, 5.57, 18.274], [0.216, 5.632, 20.537], [1.508, 5.938, 11.521], [4.329, 9.121, 16.761], [4.094, 0.44, 18.637], [0.216, 2.132, 20.538], [5.265, 0.66, 16.743], [3.98, 3.877, 18.671], [1.478, 3.878, 18.45], [0.548, 7.381, 22.348], [1.693, 9.13, 21.922], [9.604, 3.881, 20.824], [1.568, 7.388, 18.45], [8.237, 7.384, 22.298], [8.237, 0.382, 22.296], [6.913, 3.895, 18.638], [8.088, 9.156, 18.29], [4.356, 0.385, 20.82], [0.079, 0.464, 16.971], [5.466, 9.134, 20.533], [9.333, 0.449, 18.673], [8.188, 5.636, 20.338], [8.865, 8.008, 12.495], [2.021, 3.892, 14.493], [1.258, 5.613, 16.599], [5.459, 3.801, 17.464], [5.101, 7.871, 11.08], [2.872, 5.75, 14.508], [5.189, 6.994, 14.832], [1.543, 1.923, 14.611], [3.13, 1.266, 13.21], [7.765, 2.208, 15.214], [4.434, 9.618, 13.4], [7.819, 3.737, 13.95], [3.782, 2.767, 14.597], [9.419, 6.842, 14.01], [6.446, 5.433, 16.632], [0.482, 0.044, 14.891]]}, "run_times": ["melt and quench of 2 cells with the learned potential PET-MAD, 64 runs (159 atoms): 2,558 to 6,768 s each on 4 vCPUs (AMD EPYC, Intel Xeon).", "r²SCAN relaxation, 128 runs (159 atoms): 116 to 1,027 s each on 16 vCPUs (AMD EPYC, Intel Xeon).", "HSE06 single point, 4 runs (159 atoms): 545 to 753 s each on 16 vCPUs (Intel Xeon)."]}